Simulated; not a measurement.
{"formula": "Ti3Al2", "space_group": "R-3m", "property": "magnetic ground state among collinear orders", "method": {"name": "r²SCAN", "program": "dft", "known_error": "On metals with no moment on V to Ni or in an f shell in our tests, it told rightly whether a magnet has a net moment or is an antiferromagnet in 4 of 7, gave moments to 7 of 18 that have no magnetic order, and made weak magnets' moments several times too large. Its competing phases and elements may have used any of our builds. Put on one zero, their energies agreed within 0.13 meV per atom in nine of ten, but about one magnetic run in fifty ended in another state."}, "notes": ["The moments are spins alone, and a site's is that within a sphere whose radius is about 0.4 of its atom's shortest bond.", "A label such as Ti1 counts that element's sites, in the structure's order.", "r²SCAN can give a metal moments that are too large, or that the real one lacks, and can choose the wrong order."], "caution": "Some of these results are doubtful; see the notes after them.", "values": {"magnetic_order": "ferromagnetic", "kind_of_order_is_decided_in_this_method": true, "net_moment_μB_per_formula_unit": 1.49, "magnetisation_T": 0.21, "site_moments_μB": {"Ti1": -0.33, "Ti2": 0.76}, "spin_polarisation_at_fermi_level_percent": -34, "list_of_orders": [{"order": "parallel spins", "energy_meV_per_magnetic_atom": 0}, {"order": "spins opposed in none of the Ti2–Ti2 pairs at 2.76 Å and all at 4.58 Å (0.7 μB on only 2/3 of the Ti)", "energy_meV_per_magnetic_atom": 9.4}, {"order": "spins opposed in 1/3 of the Ti2–Ti2 pairs at 2.76 Å, all of the Ti1–Ti2 pairs at 2.86 Å and 2/3 of the Ti2–Ti2 pairs at 4.58 Å (0.2 to 0.6 μB on Ti)", "energy_meV_per_magnetic_atom": 45}]}, "structure": {"cell": {"a": 4.481, "c": 14.232}, "sites": [["Ti", "3a", 0, 0, 0], ["Ti", "6c", 0, 0, 0.2007], ["Al", "6c", 0, 0, 0.4058]], "relaxed_in": "r²SCAN", "starting_structure": "a calculated one from the Alexandria database"}, "ground_state": {"method": "r²SCAN", "program": "dft", "energy_above_hull_meV_per_atom": 32}, "notes_on_the_results": {"notes": ["By their coarse meshes of k-points, the list's energies can be several meV off.", "The polarisation is averaged over about 0.1 eV, and is negative since it favours the minority spin.", "Learned potentials relaxed some other structures of this formula and put them higher, and DFT didn't calculate them, so one may still be lower.", "The opposed moments on Ti are too small to count in the order's name, and over 0.5 μB they would make it ferrimagnetic.", "This is the lowest state found from 12 collinear starts. The list's distances and energies, per magnetic atom, are from rougher runs with fewer k-points, on the structure relaxed from parallel spins. With the full k-points, and relaxed only where that promised a gain, the best other state lies 10.6 meV per magnetic atom higher. The list leaves out further states, from +46 up. The atoms that count as magnetic here are 2/3 of the Ti."]}}